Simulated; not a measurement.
{"formula": "SrGeIrO6", "space_group": "P-31c", "property": "dielectric response", "method": {"name": "r²SCAN finite displacements for the vibrations and the Born charges, by forces and Berry phases, and HSE06 perturbation theory for the electronic permittivity, at 0 K, in its magnetic order and averaged over that order's domains", "program": "dft", "known_error": "In our tests of this method on magnetic insulators in which HSE06 gave a value, most of them with a U, the electronic permittivity was typically 5% from the measured one (12 crystals, whose mean errors reached 10%), and the static one typically 7% (15, many measured at room temperature, whose mean errors reached 21%), but no tested crystal had a moment on a 4d or 5d metal."}, "notes": ["Perturbation theory here doesn't take r²SCAN with spin, so the electronic permittivity is HSE06's, on the same structure.", "The indices and the reflectance, at normal incidence, hold well below the gap and above the vibrations, and the polarisability is by Clausius and Mossotti's relation. A single permittivity is a mean over directions, and the single index and the reflectance follow from the mean electronic permittivity. The principal indices are listed lowest first, and the birefringence is their spread.", "Tensors have x along a and y in the plane of a and b, and a Born tensor is that of the atom at its site's listed position, with a row for each direction of the field.", "The listed frequencies are harmonic, at Γ and transverse, with each degenerate set given once. Stability away from Γ wasn't calculated.", "The values leave out spin–orbit coupling.", "The remaining notes are on the crystal's structure and ground state.", "The magnetic orders were compared without spin–orbit coupling, which is strong on Ir, and can change which is lowest.", "r²SCAN can choose the wrong magnetic order, or give one to a crystal that really has none."], "caution": "Some of these results are doubtful; see the notes after them.", "structure": {"cell": {"a": 5.082, "c": 10.805}, "sites": [["Sr", "2b", 0, 0, 0], ["Ge", "2c", "1/3", "2/3", 0.25], ["Ir", "2d", "2/3", "1/3", 0.25], ["O", "12i", 0.0042, 0.3779, 0.1524]], "relaxed_in": "r²SCAN", "starting_structure": "a calculated one from the Alexandria database"}, "values": {"static_permittivity": 13.8, "electronic_permittivity": 4.93, "ionic_permittivity": 8.89, "refractive_index": 2.22, "principal_refractive_indices": [1.861, 2.381, 2.381], "birefringence": 0.52, "reflectance_below_the_gap": 0.144, "electronic_polarisability_Å3_per_formula_unit": 16.4, "static_permittivity_tensor": [[16.7, 0, 0], [0, 16.7, 0], [0, 0, 8.12]], "electronic_permittivity_tensor": [[5.67, 0, 0], [0, 5.67, 0], [0, 0, 3.46]], "born_charges_e": [{"site": "Sr", "mean": 2.82, "tensor": [[2.35, -0.43, 0], [0.43, 2.35, 0], [0, 0, 3.76]]}, {"site": "Ge", "mean": 4.35, "tensor": [[6.11, 0, 0], [0, 6.11, 0], [0, 0, 0.84]]}, {"site": "Ir", "mean": 4.96, "tensor": [[5.78, 0, 0], [0, 5.78, 0], [0, 0, 3.32]]}, {"site": "O", "mean": -2.02, "tensor": [[-3.12, -0.57, 0.69], [-0.77, -1.63, 0.14], [0.64, -0.2, -1.32]]}], "infrared_active_frequencies_cm-1": [109, 123, 146, 147, 218, 267, 291, 319, 456, 502, 511, 590, 649, 661], "permittivity_that_each_adds": [0.09, 1.51, 0.59, 0.62, 0.27, 0.04, 2.66, 0.46, 0.16, 2.08, 0.09, 0.01, 0.22, 0.08], "other_optical_frequencies_cm-1": [60, 90, 152, 191, 231, 272, 294, 307, 319, 324, 461, 507, 521, 598, 633, 634, 670, 713, 729, 732], "highest_polar_longitudinal_frequency_cm-1": 716}, "ground_state": {"method": "r²SCAN", "program": "dft", "energy_above_hull_meV_per_atom": 4, "magnetic_order": "antiferromagnetic", "kind_of_order_is_decided_in_this_method": false}, "notes_on_the_results": {"notes": ["Of the 8.89 that the ions add to the mean permittivity, 2.66 comes from the vibration at 291 cm⁻¹ (kinetic energy 61% Ge and 33% O), 2.08 from that at 502 cm⁻¹ (90% O) and 1.51 from that at 123 cm⁻¹ (80% Sr and 11% Ir). The polar vibrations' mean frequency, weighted by what each adds and taken over inverse squares, is 205 cm⁻¹.", "The lowest optical vibration's kinetic energy is 54% Ir, 26% O and 20% Ge, and the highest one's 100% O.", "Where the gap without exact exchange is narrow or closed, as it is here, HSE06's electronic permittivity can be far off.", "Whether it has a gap depends on its magnetic state, since it is a metal in at least one other that was tried.", "The structure's symmetry forbids piezoelectricity.", "For comparison, the crystal was relaxed again and calculated wholly in PBEsol, with a U of 2.5 eV on Ir. Its volume there is 0.5% smaller. Its gap on the k-mesh is then 0.38 eV. That gives a mean electronic permittivity of 8.32 and a static one of 17.2, with the lowest vibration at 59 cm⁻¹. That relaxation, and any run in PBEsol with phonons or Berry phases, count in this record's times, but not in its values.", "The remaining notes are on the crystal's structure and ground state.", "The magnetic order is undecided, since the states that were compared may fill their orbitals differently.", "Without a U, the gap in r²SCAN of a compound with moments on an open d shell can be several times too narrow."]}, "run_times": {"this_property": ["r²SCAN finite-difference Γ-point phonons with their ground state (36 atoms, 90 k-points, spin-polarised): 44 min on 16 vCPUs (AMD EPYC).", "r²SCAN single point with Berry-phase polarisation, 28 runs (36 atoms, 160 k-points, spin-polarised): 63 s to 2.9 min each on 16 vCPUs (AMD EPYC), summing to 62 min.", "HSE06 single point (36 atoms, 20 k-points, spin-polarised): 87 s on 16 vCPUs (AMD EPYC).", "HSE06 DFPT permittivity and Born charges with their ground state (36 atoms, 20 k-points, further k-points of its own for the field's response, spin-polarised): 20 min on 32 vCPUs (AMD EPYC).", "PBEsol+U single point, 6 runs (36 atoms, 24 k-points, spin-polarised): 30 to 58 s each on 4 vCPUs (AMD EPYC), summing to 4.4 min.", "PBEsol+U single point, 2 runs (36 atoms, spin-polarised): 26 s (90 k-points) and 28 s (96 k-points) on 16 vCPUs (AMD EPYC).", "PBEsol+U search for the lowest filling of the orbitals (36 atoms, 6 k-points, spin-polarised, light settings): 13 s on 4 vCPUs (AMD EPYC).", "PBEsol+U relaxation (36 atoms, 54 k-points, spin-polarised, 6 steps): 35 s on 16 vCPUs (AMD EPYC).", "PBEsol+U single point with band energies, 3 runs (36 atoms, 90 k-points, spin-polarised): from 30 s (bands at 19 k-points) to 82 s (bands at 100 k-points) on 16 vCPUs (AMD EPYC), summing to 2.5 min.", "PBEsol+U DFPT Γ-point phonons, permittivity and Born charges with their ground state (36 atoms, 90 k-points, further k-points of its own for the field's response, spin-polarised): 11 min on 16 vCPUs (AMD EPYC).", "Together these used 43 vCPU-hours."]}}